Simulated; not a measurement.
{"formula": "Zn2TeSe", "space_group": "R3m", "property": "point defect", "of": {"defect": "Se on Te's site"}, "method": {"name": "DD-RSH-CAM supercell at one k-point, with the atoms held where r²SCAN+rVV10 left them after a search in PBEsol, and corrected for its size", "program": "VASP 6.6.1, with our DFT code for the band gap and the permittivities, and pydefect 0.10.1 for the correction", "known_error": "This sort of defect wasn't checked systematically, but donors' levels deeper than 0.1 eV were 0.4 eV from measured ones on average, and anion vacancies' 0.2 eV."}, "notes": ["Charges from +2 to −2 were calculated, in a supercell of 48 atoms whose images lie 11.0 Å apart. There, at one mean-value k-point, away from Γ, VASP relaxed 15 defect structures with PBEsol, and then, with r²SCAN+rVV10, the best at each charge that the defect held. A relaxation stops, often at its first step in the second functional, once it is predicted to gain under 4 meV more in the first or 8 meV in the second, and that gain is counted. One that runs out of steps may have up to 50 meV left. The size correction (after Kumagai and Oba) uses a static permittivity of 10.0 to 10.2 by axis.", "An electron that might trap itself beside it wasn't sought. Only the nearest neighbours are listed, so longer bonds may be left out.", "The remaining notes are on the crystal's structure and ground state.", "Without spin–orbit coupling, a narrow gap in r²SCAN+rVV10 of a compound of Sb, Te, Hg or Tl can be too wide as well as too narrow.", "With spin–orbit coupling a gap in r²SCAN+rVV10 is usually too narrow, so it needn't be nearer the real one than the gap without."], "caution": "The crystal's structure or ground state is in some doubt; see the notes after the results.", "values": {"host_band_gap_eV": 2.0, "stable_charges": [0], "transition_levels": []}, "structure": {"cell": {"a": 4.151, "c": 20.311}, "sites": [["Zn", "3a", 0, 0, 0], ["Zn", "3a", 0, 0, 0.4894], ["Te", "3a", 0, 0, 0.6189], ["Se", "3a", 0, 0, 0.1201]], "relaxed_in": "r²SCAN+rVV10", "starting_structure": "a calculated one from the Materials Project"}, "ground_state": {"method": "r²SCAN+rVV10", "program": "our DFT code", "energy_above_hull_meV_per_atom": 31, "magnetic_order": "none"}, "notes_on_the_results": {"notes": ["VASP then ran DD-RSH-CAM on one of the defect's structures and on the perfect cell, with the atoms held. Those are the states that were stable in r²SCAN or might become so, and the hybrid hasn't tested any other charge. The valence-band top is the perfect cell's highest level, moved by r²SCAN's step from its k-point to the true top, and the gap of 2.0 eV is DD-RSH-CAM's by our DFT code. These values leave out spin–orbit coupling, which narrows the ground state's gap by 0.26 eV. DD-RSH-CAM's share of exact exchange falls from 100% at short range to 14% at long range, which is the inverse of the crystal's electronic permittivity, and is half way between at 0.4 Å.", "The defect is neutral at every Fermi level, with no level found in the gap. No positive state was found to be stable in the gap. No negative state was found to be stable in the gap.", "Counting from the valence-band top, the study from r²SCAN+rVV10's energies, in HSE06's gap of 1.5 eV, has no level in the gap.", "At a charge of 0, it has 4 Zn at 2.45 to 2.51 Å, where Te had 4 Zn at 2.59 to 2.63 Å.", "The remaining notes are on the crystal's structure and ground state.", "Another structure of this formula, one from Alexandria in space group I-42d, lies 17 meV per atom below the crystal."]}, "run_times": {"this_property": ["Our DFT code, r²SCAN DFPT permittivity and Born charges with their ground state (4 atoms, 256 k-points, 864-point k-mesh for the density and further k-points of its own for the field's response): 63 s on 4 vCPUs (AMD EPYC).", "Our DFT code, RPA@r²SCAN dielectric matrix at one q-point with its ground state (4 atoms, 4 k-points, 907 empty bands, 150 eV screening cutoff): 15 s on 16 vCPUs (AMD EPYC).", "Our DFT code, DD-RSH-CAM single point (4 atoms, 196 k-points): 61 s on 16 vCPUs (Intel Xeon).", "Our DFT code, r²SCAN single point, 2 runs (4 atoms): 4 s (108 k-points) and 7 s (392 k-points) on 4 vCPUs.", "Our DFT code, r²SCAN single point with band energies, 3 runs (4 atoms): from 5 s (108 k-points, bands at 68 k-points) to 9 s (108 k-points, bands at 3 k-points) on 4 vCPUs, summing to 19 s.", "Our DFT code, HSE06 single point (4 atoms, 196 k-points): 26 s on 16 vCPUs (Intel Xeon).", "Our DFT code, r²SCAN DFPT Γ-point phonons, permittivity and Born charges with their ground state (4 atoms, 256 k-points, 864-point k-mesh for the density and further k-points of its own for the field's response): 2.5 min on 4 vCPUs (Intel Xeon Platinum 8488C).", "pydefect, finite-size charge corrections, 12 runs: 2 to 4 s each on 4 vCPUs (AMD EPYC), summing to 30 s.", "Its runs, timed or not, include those on the perfect crystal, and the semilocal search for the defect's structures."]}}